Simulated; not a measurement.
{"formula": "Tl2U3NpO12", "space_group": "R-3m", "property": "refractive index and optical absorption", "method": {"name": "r²SCAN by independent particles, moved to HSE06's gap, without excitons, local fields, phonons or spin–orbit coupling", "program": "dft", "known_error": "We have no test on magnets, and in our tests on 54 other crystals with direct gaps over 1.2 eV, it missed the refractive index measured below the gap by 3% on average."}, "notes": ["Spin–orbit coupling, which is left out, splits a partly filled f shell, and may change the gap and this spectrum markedly.", "The onsets share the error of HSE06's gap. We have no test on such magnets, and in our tests on four magnetic dioxides of actinides HSE06 missed the measured gap by 0.3 eV on average.", "Coordinates of k are in the reciprocal axes of the conventional cell.", "The remaining notes are on the crystal's structure and ground state.", "A partly filled 5f shell has several states in r²SCAN, and a calculation can end in one that is up to 0.1 eV per atom above the lowest, with another gap and another ranking of the magnetic orders.", "The ground state's moments on neptunium are the spins alone, without the orbital moments that spin–orbit coupling brings. The real moments on neptunium, and their order, may be quite different, or they may vanish.", "r²SCAN puts the filled 5f levels of neptunium too high and the empty ones too low, so the real gap may be much wider than r²SCAN's, as it was by 1.5 to 2 eV in our tests of three dioxides.", "The ground state's two gaps alone don't show whether spin–orbit coupling has inverted the bands.", "With spin–orbit coupling a gap in r²SCAN is usually too narrow, unless the bands are inverted, so it needn't be nearer the real one than the gap without.", "r²SCAN can choose the wrong magnetic order, or give one to a crystal that really has none."], "caution": "The crystal's structure or ground state is in some doubt; see the notes after the results.", "structure": {"cell": {"a": 8.026, "c": 19.399}, "sites": [["Tl", "6c", 0, 0, 0.3174], ["U", "9d", 0.5, 0, 0.5], ["Np", "3a", 0, 0, 0], ["O", "18h", 0.1191, 0.8809, 0.19], ["O", "18h", 0.1312, 0.8688, 0.934]], "relaxed_in": "r²SCAN", "starting_structure": "a calculated one from the Alexandria database"}, "values": {"refractive_index_at_long_wavelengths": 2.0, "electronic_permittivity": 4.01, "refractive_index_at_589_nm": 2.07, "refractive_index_at_589_nm_by_polarisation": {"across c": 2.04, "along c": 2.13}, "birefringence_at_long_wavelengths": 0.071, "birefringence_at_589_nm": 0.09, "abbe_number": 16, "onset_of_direct_absorption_at_1_per_μm_eV": 2.77, "onset_above_band_gap_eV": 0.07, "onset_of_direct_absorption_at_10_per_μm_eV": 3.57, "direct_absorption_at_589_nm_per_μm": 0, "efficiency_of_an_ideal_solar_cell_0.5_μm_thick_by_direct_absorption_percent": 6.1}, "ground_state": {"method": "r²SCAN", "program": "dft", "energy_above_hull_meV_per_atom": 72, "magnetic_order": "ferromagnetic", "kind_of_order_is_decided_in_this_method": false}, "notes_on_the_results": {"notes": ["Every transition is moved up by 2.20 eV, which makes the least direct gap 2.76 eV, as in HSE06. The band gap in HSE06 is 2.71 eV, and without phonons nothing is absorbed between the two.", "The transition across r²SCAN's least direct gap, at the zone-boundary point k = (0, 0, 1.5), is forbidden or nearly so: its Kane energy 2|p|²/m is under 0.01 eV. The first transition at that point whose mean Kane energy is 1 eV or more lies 2.28 eV higher.", "The polarisations' onsets lie close together: their spread, from where one reaches 1 per μm to where all do, is 0.08 eV.", "Up to 10 eV, the mean ε₂, smoothed by 0.1 eV, has 5 peaks, of which the lowest in energy and the most prominent are 0.28 at 2.9 eV, 0.94 at 3.6 eV, 3.9 at 5.4 eV and 6.2 at 9.0 eV.", "Sunlight (AM1.5G) offers 3.9 mA/cm² above the band gap of 2.71 eV, of which a film 500 nm thick on a mirror, with no reflection at its front, absorbs 2.8 by direct transitions. With only the radiative loss of a perfect absorber with that gap, a film's efficiency would be 6.1%. That is as uncertain as the absorption near the edge.", "The shift exceeds the gap that it corrects, so the strength of the absorption near the edge is uncertain. Where that absorption is strong, the index is uncertain too, even at long wavelengths. In a magnet one shift for all transitions is crude, and those within an ion's own shell, which colour many such crystals, are missing. With Tl, uranium and Np, spin–orbit coupling could lower the edge by anything from almost nothing to about 1.2 eV, and no value from this spectrum is corrected for that. If p, d or f levels of Tl, uranium and Np form a band edge, spin–orbit coupling mixes them, which can brighten a weak or forbidden transition, though not one that parity forbids. r²SCAN misplaces the f levels of uranium and Np, so the transitions from or to them are unreliable.", "The remaining notes are on the crystal's structure and ground state.", "The magnetic order is undecided, since the lowest states are too close to rank with confidence. The spins lie 8.0 Å or more apart and hardly couple, so they would be paramagnetic at all but the lowest temperatures."]}, "run_times": {"this_property": ["HSE06 single point with band energies, 2 runs (18 atoms, 3×3×3 k-mesh, bands at 3 k-points, spin-polarised): 3.5 to 4.1 min each on 16 vCPUs (Intel Xeon).", "PBEsol+U single point, 2 runs (18 atoms, 2×2×2 k-mesh, spin-polarised): 26 to 31 s each on 4 vCPUs (Intel Xeon).", "PBEsol+U search for the lowest filling of the orbitals (18 atoms, 2×2×2 k-mesh, spin-polarised, light settings): 3.0 min on 4 vCPUs (Intel Xeon).", "r²SCAN single point with independent-particle optics, 2 runs (18 atoms, 5×5×5 k-mesh, spin-polarised): 49 s (1 k-point for the optics, 74 empty bands) and 3.0 min (118 empty bands, k·p interpolation between the k-points) on 16 vCPUs.", "Together these used 3.3 vCPU-hours."]}}